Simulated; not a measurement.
{"series": "Core levels of the products of the adsorption of O3 on the close-packed faces of bare metals", "what_changes": "the metal", "about": "These values are gathered from the members' own records, and the series may have further members that aren't given here. A pair of members is compared in the methods that have both. The methods disagree on it if two put it in opposite orders, each by more than any stated margin, and it's otherwise too close to tell if one is within that margin. Signs are counted likewise. A percentage is null where the mean size is within the margin. Agreement between methods doesn't show that they're right.", "quantities": [{"quantity": "O 1s binding energy from the Fermi level, in eV", "methods_and_checks": ["Plane-wave PAW DFT in VASP 6.6.1, as the difference of total energies with and without a core hole, corrected on a surface for the hole's periodic images. Each functional takes the same structure, which r²SCAN+rVV10 in our DFT code relaxed, mostly from a learned potential's proposal. Each element's binding energies are tied to one measured line, so the functionals' agreement on their size shows little, and it's their changes between members that test them. The runs have a frozen core, and on our test molecules r²SCAN's 2p shifts of Al, Si, P and S were on average 6 to 7% larger than all-electron PySCF's, by up to 0.6 eV, and some metals' were off by as large a share or more. A small shift whose initial- and final-state parts nearly cancel can be off by a larger one. A member with unlike atoms of an element gives the sort that its note names. Unless the quantity names an element, that atom can be of another element from one member to the next, as the one that binds comes first. Outside metals each face has its own zero, its vacuum level, so a change of binding energy between faces includes that of their potentials, and spectra wouldn't show it as it stands. Members can differ in their site and coverage, and their own records have the known errors."], "members": [{"member": "bare Al(111)", "note": "1s of O, bonded to 3 Al of the surface; its sort is unchecked against measurements", "r²SCAN": 531.13, "RPBE": 531.04, "PBEsol": 531.25}, {"member": "bare Co(0001)", "note": "1s of O, bonded to 3 Co of the surface", "r²SCAN": 529.22, "RPBE": 529.5, "PBEsol": 529.73}, {"member": "bare Cu(111)", "note": "1s of O, bonded to 3 Cu of the surface", "r²SCAN": 528.66, "RPBE": 528.8, "PBEsol": 529.02}, {"member": "bare Ru(0001)", "note": "1s of O, bonded to 3 Ru of the surface; its own record has a doubt", "r²SCAN": 530.14, "RPBE": 530.27, "PBEsol": 530.49}, {"member": "bare Rh(111)", "note": "1s of O, bonded to 3 Rh of the surface", "r²SCAN": 529.8, "RPBE": 529.95, "PBEsol": 530.18}, {"member": "bare Pd(111)", "note": "1s of O, bonded to 3 Pd of the surface", "r²SCAN": 529.41, "RPBE": 529.57, "PBEsol": 529.8}, {"member": "bare Ta(110)", "note": "1s of O, bonded to 3 Ta of the surface", "r²SCAN": 530.53, "RPBE": 530.57, "PBEsol": 530.75}, {"member": "bare W(110)", "note": "1s of O, bonded to 3 W of the surface; its sort is unchecked against measurements", "r²SCAN": 530.5, "RPBE": 530.58, "PBEsol": 530.77}, {"member": "bare Ir(111)", "note": "1s of O, bonded to 3 Ir of the surface; its own record has a doubt", "r²SCAN": 530.13, "RPBE": 530.29, "PBEsol": 530.52}, {"member": "bare Pt(111)", "note": "1s of O, bonded to 3 Pt of the surface", "r²SCAN": 529.87, "RPBE": 530.03, "PBEsol": 530.26}], "agreement": {"margin": 0.1, "all methods": {"on_each_member's_sign": {"agree": 10, "disagree": 0}, "on_each_pair's_order": {"agree": 41, "disagree": 0, "too_close_to_tell": 4}}, "RPBE against r²SCAN": {"on_each_member's_sign": {"agree": 10, "disagree": 0}, "on_each_pair's_order": {"agree": 41, "disagree": 0, "too_close_to_tell": 4}, "mean_difference": 0.121, "mean_absolute_difference_as_percent_of_the_mean_size": 0.0, "mean_absolute_difference_in_changes_between_members_as_percent_of_their_mean_size": 12.2}, "PBEsol against r²SCAN": {"on_each_member's_sign": {"agree": 10, "disagree": 0}, "on_each_pair's_order": {"agree": 41, "disagree": 0, "too_close_to_tell": 4}, "mean_difference": 0.338, "mean_absolute_difference_as_percent_of_the_mean_size": 0.1, "mean_absolute_difference_in_changes_between_members_as_percent_of_their_mean_size": 14.3}}}, {"quantity": "shift from free O3's O bonded to O, in eV", "methods_and_checks": ["Plane-wave PAW DFT in VASP 6.6.1, as the difference of total energies with and without a core hole, corrected on a surface for the hole's periodic images. Each functional takes the same structure, which r²SCAN+rVV10 in our DFT code relaxed, mostly from a learned potential's proposal. Each element's binding energies are tied to one measured line, so the functionals' agreement on their size shows little, and it's their changes between members that test them. The runs have a frozen core, and on our test molecules r²SCAN's 2p shifts of Al, Si, P and S were on average 6 to 7% larger than all-electron PySCF's, by up to 0.6 eV, and some metals' were off by as large a share or more. A small shift whose initial- and final-state parts nearly cancel can be off by a larger one. A member with unlike atoms of an element gives the sort that its note names. Unless the quantity names an element, that atom can be of another element from one member to the next, as the one that binds comes first. Outside metals each face has its own zero, its vacuum level, so a change of binding energy between faces includes that of their potentials, and spectra wouldn't show it as it stands. Members can differ in their site and coverage, and their own records have the known errors."], "members": [{"member": "bare Al(111)", "note": "1s of O, bonded to 3 Al of the surface; counted from free O3's O bonded to O; its sort is unchecked against measurements", "r²SCAN": -6.55, "RPBE": -6.57, "PBEsol": -6.43}, {"member": "bare Co(0001)", "note": "1s of O, bonded to 3 Co of the surface; counted from free O3's O bonded to O", "r²SCAN": -7.52, "RPBE": -7.3, "PBEsol": -6.94}, {"member": "bare Cu(111)", "note": "1s of O, bonded to 3 Cu of the surface; counted from free O3's O bonded to O", "r²SCAN": -8.24, "RPBE": -8.16, "PBEsol": -7.84}, {"member": "bare Ru(0001)", "note": "1s of O, bonded to 3 Ru of the surface; counted from free O3's O bonded to O; its own record has a doubt", "r²SCAN": -6.56, "RPBE": -6.44, "PBEsol": -6.11}, {"member": "bare Rh(111)", "note": "1s of O, bonded to 3 Rh of the surface; counted from free O3's O bonded to O", "r²SCAN": -6.81, "RPBE": -6.66, "PBEsol": -6.31}, {"member": "bare Pd(111)", "note": "1s of O, bonded to 3 Pd of the surface; counted from free O3's O bonded to O", "r²SCAN": -7.06, "RPBE": -6.93, "PBEsol": -6.57}, {"member": "bare Ta(110)", "note": "1s of O, bonded to 3 Ta of the surface; counted from free O3's O bonded to O", "r²SCAN": -6.33, "RPBE": -6.35, "PBEsol": -6.14}, {"member": "bare W(110)", "note": "1s of O, bonded to 3 W of the surface; counted from free O3's O bonded to O; its sort is unchecked against measurements", "r²SCAN": -6.34, "RPBE": -6.31, "PBEsol": -6.09}, {"member": "bare Ir(111)", "note": "1s of O, bonded to 3 Ir of the surface; counted from free O3's O bonded to O; its own record has a doubt", "r²SCAN": -6.05, "RPBE": -5.93, "PBEsol": -5.61}, {"member": "bare Pt(111)", "note": "1s of O, bonded to 3 Pt of the surface; counted from free O3's O bonded to O", "r²SCAN": -6.09, "RPBE": -6.01, "PBEsol": -5.68}], "agreement": {"margin": 0.1, "all methods": {"on_each_member's_sign": {"agree": 10, "disagree": 0}, "on_each_pair's_order": {"agree": 39, "disagree": 1, "too_close_to_tell": 5}}, "RPBE against r²SCAN": {"on_each_member's_sign": {"agree": 10, "disagree": 0}, "on_each_pair's_order": {"agree": 40, "disagree": 0, "too_close_to_tell": 5}, "mean_difference": 0.089, "mean_absolute_difference_as_percent_of_the_mean_size": 1.4, "mean_absolute_difference_in_changes_between_members_as_percent_of_their_mean_size": 11.5}, "PBEsol against r²SCAN": {"on_each_member's_sign": {"agree": 10, "disagree": 0}, "on_each_pair's_order": {"agree": 39, "disagree": 1, "too_close_to_tell": 5}, "mean_difference": 0.383, "mean_absolute_difference_as_percent_of_the_mean_size": 5.7, "mean_absolute_difference_in_changes_between_members_as_percent_of_their_mean_size": 22.1}}}, {"quantity": "shift from the substrate's own line, of a surface atom that the species has changed, in eV", "methods_and_checks": ["Plane-wave PAW DFT in VASP 6.6.1, as the difference of total energies with and without a core hole, corrected on a surface for the hole's periodic images. Each functional takes the same structure, which r²SCAN+rVV10 in our DFT code relaxed, mostly from a learned potential's proposal. Each element's binding energies are tied to one measured line, so the functionals' agreement on their size shows little, and it's their changes between members that test them. The runs have a frozen core, and on our test molecules r²SCAN's 2p shifts of Al, Si, P and S were on average 6 to 7% larger than all-electron PySCF's, by up to 0.6 eV, and some metals' were off by as large a share or more. A small shift whose initial- and final-state parts nearly cancel can be off by a larger one. A member with unlike atoms of an element gives the sort that its note names. Unless the quantity names an element, that atom can be of another element from one member to the next, as the one that binds comes first. Outside metals each face has its own zero, its vacuum level, so a change of binding energy between faces includes that of their potentials, and spectra wouldn't show it as it stands. Members can differ in their site and coverage, and their own records have the known errors."], "members": [{"member": "bare Al(111)", "note": "2p3/2 of surface Al bonded to 7 Al, and to 2 O of the species; its sort is unchecked against measurements", "r²SCAN": 0.92, "RPBE": 0.9, "PBEsol": 0.87}, {"member": "bare Co(0001)", "note": "2p3/2 of surface Co bonded to 9 Co, and to O of the species; its own record has a doubt", "r²SCAN": 0.07, "RPBE": 0.03, "PBEsol": 0.02}, {"member": "bare Cu(111)", "note": "2p3/2 of surface Cu bonded to 9 Cu, and to O of the species", "r²SCAN": -0.39, "RPBE": -0.37, "PBEsol": -0.37}, {"member": "bare Ru(0001)", "note": "3d5/2 of surface Ru bonded to 9 Ru, and to O of the species; its own record has a doubt", "r²SCAN": -0.03, "RPBE": -0.04, "PBEsol": -0.03}, {"member": "bare Rh(111)", "note": "3d5/2 of surface Rh bonded to 9 Rh, and to O of the species", "r²SCAN": -0.14, "RPBE": -0.17, "PBEsol": -0.17}, {"member": "bare Pd(111)", "note": "3d5/2 of surface Pd bonded to 9 Pd, and to O of the species", "r²SCAN": 0.41, "RPBE": 0.36, "PBEsol": 0.34}, {"member": "bare Ta(110)", "note": "4f7/2 of surface Ta bonded to 10 Ta, and to O of the species", "r²SCAN": 0.77, "RPBE": 0.71, "PBEsol": 0.71}, {"member": "bare W(110)", "note": "4f7/2 of surface W bonded to 10 W, and to 2 O of the species; its sort is unchecked against measurements", "r²SCAN": 0.25, "RPBE": 0.22, "PBEsol": 0.22}, {"member": "bare Ir(111)", "note": "4f7/2 of surface Ir bonded to 9 Ir, and to O of the species; its own record has a doubt", "r²SCAN": -0.23, "RPBE": -0.22, "PBEsol": -0.2}, {"member": "bare Pt(111)", "note": "4f7/2 of surface Pt bonded to 9 Pt, and to O of the species", "r²SCAN": 0.13, "RPBE": 0.08, "PBEsol": 0.07}], "agreement": {"margin": 0.1, "all methods": {"on_each_member's_sign": {"agree": 7, "disagree": 0, "too_close_to_tell": 3}, "on_each_pair's_order": {"agree": 41, "disagree": 0, "too_close_to_tell": 4}}, "RPBE against r²SCAN": {"on_each_member's_sign": {"agree": 7, "disagree": 0, "too_close_to_tell": 3}, "on_each_pair's_order": {"agree": 42, "disagree": 0, "too_close_to_tell": 3}, "mean_difference": -0.026, "mean_absolute_difference_as_percent_of_the_mean_size": 9.6, "mean_absolute_difference_in_changes_between_members_as_percent_of_their_mean_size": 6.2}, "PBEsol against r²SCAN": {"on_each_member's_sign": {"agree": 7, "disagree": 0, "too_close_to_tell": 3}, "on_each_pair's_order": {"agree": 41, "disagree": 0, "too_close_to_tell": 4}, "mean_difference": -0.03, "mean_absolute_difference_as_percent_of_the_mean_size": 12.0, "mean_absolute_difference_in_changes_between_members_as_percent_of_their_mean_size": 8.2}}}]}